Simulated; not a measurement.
{"formula": "FeNiAs4", "space_group": "P2/m", "property": "Bader charges", "method": {"name": "r²SCAN, with Bader's analysis of the density", "program": "our DFT code", "known_error": "In our tests on over 100 crystals, our DFT code's and VASP's mean charges of an element differed by 0.01 e in the median, and by about 0.3 e at most, in perchlorates, where our DFT code's match a calculation with all the electrons."}, "notes": ["Sites are numbered by element in the order of the structure's list, and are given only where an element's atoms differ by 0.05 e or more.", "A Bader charge is not an oxidation state: in a salt it's usually smaller, and in an alloy it also counts how the atoms share the space.", "Our own script averages the atoms' charges, and gives any maximum of the density on a bond between two like atoms of a non-metal or metalloid to those atoms.", "Electrons between the atoms, as in an electride, count as an atom's unless the density has a maximum there.", "The remaining notes are on the crystal's structure and ground state.", "r²SCAN can give a metal moments that are too large, or that the real one lacks, and can choose the wrong order."], "values": {"mean_charges_e": {"Fe": 0.33, "Ni": 0.12, "As": -0.11}, "charges_of_unlike_sites_e": {"As1": -0.08, "As2": -0.14}, "mean_basin_volumes_Å3": {"Fe": 10.8, "Ni": 11.4, "As": 18.1}}, "structure": {"cell": {"a": 5.076, "b": 3.156, "c": 5.892, "beta": 90.17}, "sites": [["Fe", "1a", 0, 0, 0], ["Ni", "1h", 0.5, 0.5, 0.5], ["As", "2m", 0.1842, 0, 0.3631], ["As", "2n", 0.3111, 0.5, 0.8692]], "relaxed_in": "r²SCAN", "starting_structure": "a calculated one from the Materials Project"}, "ground_state": {"method": "r²SCAN", "program": "our DFT code", "energy_above_hull_meV_per_atom": 0, "magnetic_order": "antiferromagnetic"}, "run_times": {"this_property": ["Our DFT code, r²SCAN single point with Bader charges (12 atoms, 480 k-points, spin-polarised): 54 s on 16 vCPUs (AMD EPYC)."]}}